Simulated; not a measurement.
{"formula": "Sc2Co12Si7", "space_group": "P-6", "property": "relaxed structure and formation energy", "method": {"name": "r²SCAN", "program": "dft", "known_error": "On magnetic metals in our tests, it missed measured formation enthalpies by 0.08 eV per atom and volumes by 2% on average. Its competing phases and elements may have used any of our builds. Put on one zero, their energies agreed within 0.13 meV per atom in nine of ten, but about one magnetic run in fifty ended in another state."}, "notes": ["A learned potential took the relaxation's first steps, and DFT finished it. No distortion of lower symmetry was looked for, except any that an order of spins or orbitals brings, so the crystal may be unstable against one.", "The hull is built from a list of measured and predicted phases of these elements, in the same method. Most of those were relaxed by a learned potential and then loosely by DFT, which in a few left the potential's cell as it was.", "In our tests the cohesive energies of 22 transition metals missed by 0.4 eV per atom on average, and a compound carries its elements' errors in proportion.", "The states at the Fermi level are averaged over about 0.1 eV.", "A label such as Sc1 counts that element's sites, in the structure's order.", "The formation energy is relative to hcp Sc (ferromagnetic in r²SCAN, unlike the real metal; the moments lower that metal by about 40 meV per Sc atom), ferromagnetic fcc Co (lower in r²SCAN than its usual form) and diamond Si.", "Our list of phases has no other structure of this formula, so none was compared.", "r²SCAN puts the magnetic metals Cr, Fe and Co too low in energy beside many of their compounds, so one that has been made can seem unstable, most of all where that element is among its competing phases. In our tests, the formation energies of CoSb, Co₂P, Zr₂Co, HfCo₂, FeGe, FeSi and Cr₃Si lay about 0.1 to 0.2 eV per atom above measured ones, but those of Pt's alloys with Cr or Fe (CrPt₃, FePt, FePt₃ and Fe₃Pt) lay about as far below.", "r²SCAN can give a metal moments that are too large, or that the real one lacks, and can choose the wrong order."], "caution": "Some of these results are doubtful; see the notes after them.", "structure": {"cell": {"a": 8.952, "c": 3.593}, "sites": [["Sc", "1a", 0, 0, 0], ["Sc", "1d", "1/3", "2/3", 0.5], ["Co", "3j", 0.1021, 0.3885, 0], ["Co", "3j", 0.3867, 0.2069, 0], ["Co", "3k", 0.0491, 0.7654, 0.5], ["Co", "3k", 0.5497, 0.1182, 0.5], ["Si", "1e", "2/3", "1/3", 0], ["Si", "3j", 0.0704, 0.6199, 0], ["Si", "3k", 0.2607, 0.0414, 0.5]], "relaxed_in": "r²SCAN", "before_relaxation": {"source": "a guess, made by putting other elements into a known structure and scaling its cell", "space_group": "P-6", "cell": {"a": 9.059, "c": 3.627}, "sites": [["Sc", "1a", 0, 0, 0], ["Sc", "1d", "1/3", "2/3", 0.5], ["Co", "3j", 0.1039, 0.3894, 0], ["Co", "3j", 0.3893, 0.2052, 0], ["Co", "3k", 0.0461, 0.7646, 0.5], ["Co", "3k", 0.548, 0.1116, 0.5], ["Si", "1e", "2/3", "1/3", 0], ["Si", "3j", 0.0627, 0.6179, 0], ["Si", "3k", 0.2675, 0.04, 0.5]]}}, "values": {"formation_energy_eV_per_atom": -0.471, "energy_above_hull_meV_per_atom": 14, "cohesive_energy_eV_per_atom": 5.11, "band_gap_eV": 0.0, "states_at_fermi_level_per_eV_per_atom": 0.57, "unenhanced_sommerfeld_coefficient_mJ_per_K2_per_mol_of_atoms": 1.34, "density_g_per_cm3": 6.62, "volume_Å3_per_atom": 11.87, "magnetic_order": "antiferromagnetic", "kind_of_order_is_decided_in_this_method": false, "net_moment_μB_per_formula_unit": 0.0, "dimensions_of_bonding": 3, "is_polar": false, "nearest_neighbours_Å": {"Co–Si": 2.17, "Sc–Si": 2.82}, "neighbours": {"Sc1": "6 Si at 2.82 Å, 12 Co (6 at 2.96, 3 at 3.00 and 3 at 3.12 Å) and 2 Sc at 3.59 Å", "Sc2": "6 Si at 2.82 Å, 9 Co (6 at 2.93 and 3 at 3.08 Å) and 2 Sc at 3.59 Å [3 more Co at 3.50 Å]", "Co1 and Co3": "4 Si at 2.23 to 2.29 Å, 5 Co at 2.44 to 2.83 Å and 3 Sc at 2.93 to 3.12 Å", "Co2": "4 Si (1 at 2.17, 1 at 2.21 and 2 at 2.24 Å), 7 Co at 2.44 to 2.67 Å and 1 Sc at 3.00 Å", "Co4": "5 Si (1 at 2.32, 2 at 2.45 and 2 at 2.46 Å) and 9 Co at 2.59 to 2.89 Å", "Si1": "9 Co (3 at 2.17 and 6 at 2.45 Å) [tricapped trigonal prism]", "Si2": "7 Co at 2.21 to 2.46 Å and 2 Sc at 2.82 Å", "Si3": "7 Co (3 at 2.24, 3 at 2.29 and 1 at 2.32 Å) and 2 Sc at 2.82 Å"}, "shortest_distances_of_other_pairs_Å": {"Si–Si": 3.22}, "lowest_mixture_of_other_formulas": [{"formula": "ScCo6Si4", "space_group": "P-6m2", "share_of_atoms": 0.786, "formation_energy_eV_per_atom": -0.508, "structure_is_by_analogy": true}, {"formula": "ScCo2Si2", "space_group": "I4/mmm", "share_of_atoms": 0.119, "formation_energy_eV_per_atom": -0.72, "structure_is_from": "the Materials Project"}, {"formula": "Co", "share_of_atoms": 0.095}], "energy_above_that_mixture_meV_per_atom": 14}, "notes_on_the_results": {"notes": ["The magnetic order is undecided, since the lowest states are too close to rank with confidence."]}, "run_times": {"relaxation_and_ground_state": ["The learned potential PET-OMat, first guess at the structure, which DFT may not use (21 atoms): 14 s on 4 vCPUs (Intel Xeon).", "r²SCAN single point (21 atoms, 63 k-points, spin-polarised): 49 s on 4 vCPUs (Intel Xeon).", "r²SCAN single point, 15 runs: from 13 s (21 atoms, 275 k-points, light settings) to 7.9 min (42 atoms, 216 k-points, spin-polarised, light settings) on 16 vCPUs (Intel Xeon), summing to 47 min.", "r²SCAN relaxation, 2 runs (spin-polarised, 5 steps): 67 s (21 atoms, 275 k-points) and 2.8 min (42 atoms, 84 k-points) on 16 vCPUs (Intel Xeon).", "r²SCAN single point with band energies (42 atoms, 252 k-points, bands at 148 k-points, spin-polarised): 8.3 min on 16 vCPUs (Intel Xeon).", "Together these used 16 vCPU-hours."]}}